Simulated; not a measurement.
{"material": "amorphous SiO₂/largely crystalline HfO₂ with an oxide layer of 75% Gd and 25% Ba", "family": "dipole layers between amorphous silica and largely crystalline hafnia", "design": {"dopant": "Ba", "codopant": "Gd", "share": 75}, "added_cations_1e14_per_cm2": {"Ba": 1.81, "Gd": 5.44}, "method": "Learned potentials made this structure. NEP89 quenched the two films, and PET-MAD relaxed them, and then, with every mass set to 25 u, melted the middle of the stack at 5000 K, held it at 3200 K for 4.5 ps, cooled it to 1400 K in 9 ps and then to 100 K, and relaxed it. r²SCAN in VASP at 420 eV (PAW, Γ point, dipole correction) then relaxed it for up to 12 steps, towards 0.12 eV/Å. Atoms tagged 0 stayed where the potentials put them, and those tagged 2 moved as one body. A threshold shift is the vacuum step of a blank, which is the same stack with a layer of HfO₂, less this stack's. The learned potential is poor for open 4f shells, so it melted Y in place of Gd, and only the DFT relaxation tells the two apart. There Gd is trivalent, with its 4f electrons held in the core, so their levels are left out of the gap. Our DFT code has no PAW file of Eu, Gd or Yb with 4f in the core, so VASP calculated these cells. The undoped ones are our DFT code's.", "check_against_measurements": "This method missed its check: for six elements, differences between mean shifts were 0.32 V off, where 0.25 was allowed and predicting no change gives 0.44. That supports a large change's direction, and not its size. The other quantities are unchecked. No measured shift was compared for Ba. Measured with Gd alone, in other stacks: about −0.35 V from a cap of unknown dose, though +0.11 V without the gate's silicon overlayer (Caraveo-Frescas et al., Applied Physics Letters, 2012).", "limits": "There is no silicon channel, gate metal or fixed charge, and the layer was put at the interface by hand. The potentials have no explicit long-range electrostatics. PET-MAD's energies favour large dipoles more than r²SCAN's do, so it probably exaggerates differences between layers. The slab's free faces can set its gap. The melt's height is fixed by an assumed volume for each oxide, which the added thickness mostly repeats.", "note": "This is one small glass. Its step scatters from glass to glass by 0.6 to 1.2 V, depending on the layer, so only the mean of many is a prediction. A state's shares are of its weight inside VASP's PAW spheres, and another division would give other shares.", "zero_of_the_shifts": "The blank only adds HfO₂ to HfO₂, which should shift nothing, yet its vacuum step lies 0.26 ± 0.05 V from that of the stack with no layer, for an unknown cause. So the zero of these shifts is unsure by about that much, and those from the blank were mostly more negative than the measured ones.", "threshold_shift_of_all_cells_V": {"mean": -0.857, "standard_error": 0.074, "cells": 128, "mean_from_the_stack_with_no_layer": -0.592}, "r2SCAN": {"vacuum_step_hafnia_less_silica_eV": -1.83, "slab_gap_eV": 3.411, "highest_filled_state_shares": {"Si": 0.01, "O": 0.97, "Hf": 0.0, "Gd": 0.0, "Ba": 0.01}, "lowest_empty_state_shares": {"Si": 0.0, "O": 0.14, "Hf": 0.86, "Gd": 0.0, "Ba": 0.0}, "threshold_shift_V": 0.303, "largest_force_left_eV_per_angstrom": 0.054, "dopants": {"Ba": {"effective_coordination_number": 6.41, "oxygen_bond_angstrom": 2.784, "share_of_its_oxygens_on_Si": 0.62, "share_of_its_oxygens_on_Hf": 0.56}, "Gd": {"effective_coordination_number": 5.26, "oxygen_bond_angstrom": 2.281, "share_of_its_oxygens_on_Si": 0.19, "share_of_its_oxygens_on_Hf": 0.81}}, "Si_O_Si_bridges": 44, "oxygens_on_one_Si": 8, "O_O_bonds": 0}, "structure_from_the_learned_potentials": {"cell_angstrom": [10.5, 10.5, 30.0], "elements": "Si Si O O Si O Si O Si Si O O O O O O Si O O Si O O Si O O O O O Si O O O O Si O O Si Si O O Si O Si Si O O Si Si O O O O O O Si O O O O O O O Si O O Si O Si Si O O Si O O O Hf Hf O Hf Hf O Hf Hf O O O O O O Hf O O O O O O O O O Hf Hf O O O Hf Hf O O O Hf O O O O Hf O Hf O O Hf Hf O Hf Hf Hf Hf O O O O O Hf O Hf O O O O O Hf O O O Hf Gd O Gd O O O Gd Ba O Gd Ba O O Gd O O Gd O O", "tags": "1010111100011110001000011011000000011001111000111010100111000110000100011122122211121221221112212221211211121222212111221211212111222211212111221111111111111111111", "positions_angstrom": [[1.281, 3.68, 12.083], [3.743, 7.962, 6.429], [5.767, 6.456, 15.402], [6.683, 7.696, 8.324], [7.301, 6.163, 14.864], [1.308, 7.893, 9.723], [4.946, 0.153, 14.627], [2.711, 5.605, 9.468], [7.82, 4.75, 7.482], [2.595, 2.684, 7.759], [5.491, 1.182, 6.596], [8.344, 10.436, 12.239], [4.747, 6.023, 12.666], [2.125, 2.28, 12.334], [6.074, 10.102, 10.853], [7.615, 5.301, 9.001], [2.109, 6.927, 8.739], [10.08, 1.79, 8.595], [6.294, 6.729, 10.747], [6.416, 6.373, 9.209], [4.412, 10.348, 8.558], [3.906, 3.559, 8.078], [4.159, 0.345, 7.021], [6.447, 8.356, 12.706], [6.199, 0.237, 13.586], [9.396, 4.462, 7.319], [4.422, 3.265, 12.964], [4.255, 1.323, 10.988], [6.806, 7.455, 6.712], [1.114, 6.364, 7.607], [6.284, 1.548, 9.092], [2.072, 2.208, 9.195], [2.573, 7.153, 5.577], [4.028, 4.717, 9.199], [5.128, 5.672, 8.546], [0.444, 3.434, 10.718], [10.145, 7.776, 9.788], [6.64, 1.864, 7.527], [7.368, 5.939, 6.457], [2.473, 4.842, 12.098], [9.934, 10.209, 11.796], [8.408, 7.302, 15.054], [6.808, 9.912, 12.308], [9.496, 8.738, 6.784], [3.752, 9.564, 6.129], [1.523, 3.654, 7.085], [3.685, 1.853, 12.423], [0.559, 2.043, 9.855], [4.582, 4.226, 10.629], [0.493, 5.216, 5.389], [7.261, 5.972, 13.193], [6.892, 3.44, 7.25], [0.425, 4.137, 13.341], [9.544, 8.254, 8.346], [1.056, 6.641, 6.015], [9.76, 6.424, 10.483], [9.739, 8.927, 10.857], [0.145, 0.883, 10.91], [3.296, 7.754, 7.994], [2.926, 1.389, 6.868], [8.011, 1.134, 7.129], [8.003, 9.568, 17.285], [4.08, 4.649, 12.106], [10.473, 7.84, 5.832], [5.292, 7.533, 6.097], [9.605, 1.288, 7.101], [10.063, 10.273, 6.719], [5.219, 0.566, 9.854], [0.107, 3.94, 6.381], [7.954, 8.522, 6.242], [10.096, 2.412, 5.993], [6.177, 6.803, 12.33], [3.2, 8.964, 20.146], [8.816, 2.571, 20.293], [1.912, 4.028, 22.794], [8.631, 0.527, 24.176], [9.238, 4.212, 16.87], [4.63, 7.533, 22.6], [3.385, 0.529, 24.185], [6.046, 2.279, 23.075], [0.732, 2.292, 20.98], [1.888, 9.46, 18.53], [3.677, 1.42, 17.393], [9.882, 4.031, 22.589], [3.483, 5.736, 19.789], [9.881, 0.53, 22.593], [4.681, 2.282, 24.552], [5.716, 9.262, 20.916], [4.63, 0.533, 22.597], [0.798, 5.779, 23.075], [4.195, 3.043, 18.607], [5.812, 7.548, 18.905], [8.309, 5.922, 17.72], [9.879, 7.53, 22.59], [1.911, 7.531, 22.795], [2.487, 10.383, 16.85], [9.929, 2.282, 24.55], [7.489, 9.28, 24.599], [7.488, 5.775, 24.604], [6.977, 9.345, 18.938], [6.045, 9.279, 23.077], [2.874, 2.636, 16.148], [5.509, 0.374, 18.76], [2.238, 2.28, 24.611], [10.078, 7.429, 20.488], [9.947, 0.735, 20.452], [10.382, 2.749, 16.021], [2.239, 9.28, 24.61], [0.346, 9.316, 20.927], [3.383, 7.529, 24.187], [7.16, 0.529, 22.784], [4.631, 4.037, 22.6], [1.91, 0.529, 22.797], [8.074, 0.208, 19.887], [0.798, 2.279, 23.079], [5.445, 2.204, 20.898], [3.784, 7.316, 15.779], [2.86, 0.736, 19.25], [9.93, 9.276, 24.55], [8.634, 7.526, 24.176], [10.174, 4.032, 20.46], [7.487, 2.277, 24.598], [4.385, 0.32, 20.471], [4.474, 7.442, 20.43], [0.797, 9.278, 23.078], [4.705, 4.112, 20.23], [7.161, 4.029, 22.785], [8.1, 2.523, 17.371], [6.37, 4.286, 19.092], [0.791, 5.825, 20.929], [7.157, 7.527, 22.792], [3.383, 4.029, 24.186], [9.929, 5.777, 24.547], [8.634, 4.027, 24.174], [8.799, 5.627, 20.571], [0.122, 4.28, 18.558], [4.68, 5.78, 24.561], [0.19, 0.277, 18.63], [2.237, 5.78, 24.606], [7.292, 6.086, 19.384], [0.047, 9.504, 16.028], [5.809, 5.848, 20.989], [4.682, 9.282, 24.556], [6.043, 5.777, 23.083], [1.77, 9.708, 14.707], [2.943, 7.845, 17.549], [1.828, 5.885, 18.1], [8.344, 7.961, 19.601], [7.819, 4.71, 15.405], [5.143, 1.105, 15.923], [9.549, 0.795, 16.816], [5.377, 3.91, 16.122], [2.245, 7.625, 14.629], [7.036, 2.133, 19.196], [10.111, 6.742, 12.902], [0.344, 9.851, 13.066], [3.137, 5.439, 16.302], [1.495, 4.042, 15.289], [3.696, 0.742, 13.635], [0.552, 7.704, 18.68], [9.418, 7.816, 16.856], [0.248, 5.592, 16.309], [4.391, 9.209, 15.056]]}, "structure_after_r2SCAN": {"cell_angstrom": [10.5, 10.5, 30.0], "elements": "Si Si O O Si O Si O Si Si O O O O O O Si O O Si O O Si O O O O O Si O O O O Si O O Si Si O O Si O Si Si O O Si Si O O O O O O Si O O O O O O O Si O O Si O Si Si O O Si O O O Hf Hf O Hf Hf O Hf Hf O O O O O O Hf O O O O O O O O O Hf Hf O O O Hf Hf O O O Hf O O O O Hf O Hf O O Hf Hf O Hf Hf Hf Hf O O O O O Hf O Hf O O O O O Hf O O O Hf Gd O Gd O O O Gd Ba O Gd Ba O O Gd O O Gd O O", "tags": "1010111100011110001000011011000000011001111000111010100111000110000100011122122211121221221112212221211211121222212111221211212111222211212111221111111111111111111", "positions_angstrom": [[1.246, 3.703, 12.023], [3.743, 7.962, 6.429], [5.823, 6.415, 15.326], [6.683, 7.696, 8.324], [7.342, 6.105, 14.763], [1.307, 7.902, 9.717], [4.936, 0.128, 14.567], [2.709, 5.605, 9.47], [7.82, 4.75, 7.482], [2.595, 2.684, 7.759], [5.491, 1.182, 6.596], [8.335, 10.44, 12.23], [4.74, 6.028, 12.665], [2.109, 2.312, 12.311], [6.066, 10.088, 10.829], [7.615, 5.301, 9.001], [2.109, 6.927, 8.739], [10.08, 1.79, 8.595], [6.246, 6.749, 10.729], [6.416, 6.373, 9.209], [4.412, 10.348, 8.558], [3.906, 3.559, 8.078], [4.159, 0.345, 7.021], [6.453, 8.351, 12.696], [6.179, 0.236, 13.53], [9.396, 4.462, 7.319], [4.405, 3.269, 12.969], [4.254, 1.333, 10.975], [6.806, 7.455, 6.712], [1.114, 6.364, 7.607], [6.284, 1.548, 9.092], [2.072, 2.208, 9.195], [2.573, 7.153, 5.577], [4.028, 4.717, 9.199], [5.128, 5.672, 8.546], [0.45, 3.469, 10.643], [10.142, 7.784, 9.785], [6.64, 1.864, 7.527], [7.368, 5.939, 6.457], [2.461, 4.847, 12.122], [9.918, 10.223, 11.775], [8.44, 7.249, 14.974], [6.805, 9.899, 12.274], [9.496, 8.738, 6.784], [3.752, 9.564, 6.129], [1.523, 3.654, 7.085], [3.667, 1.864, 12.399], [0.557, 2.049, 9.842], [4.568, 4.223, 10.635], [0.493, 5.216, 5.389], [7.273, 5.938, 13.101], [6.892, 3.44, 7.25], [0.331, 4.157, 13.232], [9.544, 8.254, 8.346], [1.056, 6.641, 6.015], [9.752, 6.439, 10.491], [9.729, 8.958, 10.821], [0.128, 0.921, 10.924], [3.296, 7.754, 7.994], [2.926, 1.389, 6.868], [8.011, 1.134, 7.129], [7.985, 9.573, 17.167], [4.072, 4.657, 12.108], [10.473, 7.84, 5.832], [5.292, 7.533, 6.097], [9.605, 1.288, 7.101], [10.063, 10.273, 6.719], [5.216, 0.568, 9.847], [0.107, 3.94, 6.381], [7.954, 8.522, 6.242], [10.096, 2.412, 5.993], [6.174, 6.804, 12.305], [3.224, 8.87, 19.956], [8.823, 2.479, 20.105], [1.89, 3.95, 22.617], [8.609, 0.449, 23.999], [9.293, 4.143, 16.692], [4.608, 7.454, 22.424], [3.362, 0.451, 24.008], [6.023, 2.2, 22.898], [0.709, 2.217, 20.822], [1.887, 9.392, 18.37], [3.652, 1.382, 17.292], [9.86, 3.953, 22.413], [3.524, 5.67, 19.655], [9.859, 0.452, 22.417], [4.658, 2.204, 24.375], [5.714, 9.171, 20.765], [4.608, 0.454, 22.421], [0.776, 5.701, 22.899], [4.175, 2.977, 18.505], [5.844, 7.473, 18.76], [8.312, 5.77, 17.584], [9.857, 7.452, 22.414], [1.889, 7.453, 22.619], [2.456, 10.385, 16.729], [9.907, 2.203, 24.373], [7.467, 9.202, 24.423], [7.466, 5.697, 24.428], [6.981, 9.274, 18.806], [6.023, 9.201, 22.901], [2.917, 2.606, 16.033], [5.488, 0.273, 18.619], [2.216, 2.201, 24.434], [10.081, 7.345, 20.329], [9.934, 0.652, 20.297], [10.458, 2.705, 15.852], [2.217, 9.202, 24.433], [0.333, 9.232, 20.779], [3.361, 7.451, 24.01], [7.138, 0.451, 22.607], [4.608, 3.958, 22.423], [1.888, 0.451, 22.62], [8.061, 0.096, 19.803], [0.776, 2.2, 22.902], [5.443, 2.125, 20.747], [3.839, 7.237, 15.642], [2.844, 0.652, 19.132], [9.908, 9.197, 24.373], [8.612, 7.447, 24.0], [10.153, 3.948, 20.296], [7.465, 2.198, 24.422], [4.378, 0.226, 20.314], [4.493, 7.364, 20.274], [0.775, 9.2, 22.902], [4.722, 4.037, 20.091], [7.139, 3.951, 22.608], [8.161, 2.481, 17.195], [6.359, 4.217, 18.93], [0.778, 5.739, 20.769], [7.135, 7.449, 22.615], [3.361, 3.951, 24.01], [9.907, 5.698, 24.37], [8.611, 3.948, 23.998], [8.8, 5.559, 20.403], [0.122, 4.207, 18.413], [4.658, 5.702, 24.385], [0.176, 0.185, 18.495], [2.215, 5.702, 24.43], [7.296, 6.0, 19.22], [0.132, 9.347, 15.969], [5.832, 5.778, 20.831], [4.66, 9.203, 24.379], [6.021, 5.698, 22.906], [1.843, 9.605, 14.605], [2.954, 7.819, 17.36], [1.862, 5.795, 17.973], [8.398, 7.863, 19.325], [7.863, 4.642, 15.26], [5.147, 1.064, 15.87], [9.622, 0.736, 16.6], [5.426, 3.839, 16.007], [2.328, 7.504, 14.453], [7.034, 2.039, 18.988], [10.183, 6.773, 12.899], [0.335, 9.846, 13.034], [3.222, 5.388, 16.176], [1.571, 4.029, 15.103], [3.682, 0.735, 13.592], [0.602, 7.623, 18.574], [9.394, 7.761, 16.838], [0.294, 5.53, 16.173], [4.392, 9.172, 14.976]]}, "run_times": ["melt and quench of 2 cells with the learned potential PET-MAD, 64 runs (163 atoms): 2,073 to 5,103 s each on 4 vCPUs (AMD EPYC, Intel Xeon).", "r²SCAN relaxation in VASP, 128 runs (163 atoms): 1,079 to 4,768 s each on 16 vCPUs (AMD EPYC, Intel Xeon).", "HSE06 single point in VASP, 4 runs (163 atoms): 1,829 to 2,457 s each on 16 vCPUs (AMD EPYC, Intel Xeon)."]}